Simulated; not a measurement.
{"fragment": "MoF6", "formula": "MoF6", "face": "β-Mo₂N(001)", "about": "Part of a network of reactions for the thermal atomic layer deposition of Mo2N on itself. The slab was cut from the crystal at rev-vdW-DF2's lattice (a = 4.244, c = 7.987 Å), and is 10.3 Å thick, with its lowest 67% of atoms held and Mo and N outermost. In rev-vdW-DF2 it had the lowest surface energy of 12 endings with the film's own formula, of 8 low-index faces that aren't polar, each in its smallest cell. In rev-vdW-DF2's tests of this slab with Cl, CO and an adatom, a finer k-mesh than the energies' moved an energy of adsorption by up to 0.03 eV (1.3%), a wider cell (where the site was the same) by 0.01 eV (0.4%), and more held layers by 0.01 eV (0.6%), where the percentages are of those energies' mean size. In rev-vdW-DF2 3.5% of the bulk crystal's phonon modes are imaginary, down to 125i cm⁻¹, so it may distort, though this slab didn't. By that functional's static energies this ending would take up more N wherever the film is stable, so a lone fragment here binds to a face that would probably be partly covered. Vibrations are taken on a rigid slab, so by the reduced mass the stretch of a bond to one of its N, other than H's, can be a quarter or more too low. The film is taken to be this form of the crystal, though it may grow in another, or be amorphous.", "method": "Plane-wave PAW DFT. rev-vdW-DF2 made the structures and vibrations, from starts that learned potentials proposed, and r²SCAN+rVV10, optB88-vdW and RPBE are single points on those structures. optB88-vdW is close kin to rev-vdW-DF2, so their agreement shows little, and RPBE has no dispersion, so it binds large fragments too weakly. A star marks what is adsorbed. Each fragment is alone in its cell on a clean face, where a film that grows is crowded and rough. Energies are electronic, with no zero-point energy unless they say so. The slab is Mo72N36, with its lowest 72 atoms held, in a cell of 1.08 nm² by 27.5 Å, with a dipole correction. Its k-mesh is 2×2 shifted for structures and 3×3 shifted for energies, which are extrapolated from a Gaussian smearing of 0.2 eV. Each energy had a search for lower electronic states. rev-vdW-DF2's also tested for a magnet, and the other methods have spin only where it found one. Free molecules and solids were relaxed in rev-vdW-DF2 too, in cells and meshes of their own, and each method has one cutoff for them and the slab. Atoms count as bonded within 1.22 times the sum of their covalent radii plus 0.1 Å, and hollows of different stacking aren't told apart. Wavenumbers are with the slab held still, so by the reduced mass the stretch of a bond to one of its atoms is too low, by up to about half where that atom is much the lighter.", "search": "The learned potential PET-MAD relaxed 112 starts, which were made by bringing the free molecule down onto the face, and as that could put its centre on the slab, 72 more that were docked. It then tried 96 changes to the lowest. Another learned potential relaxed 144 more starts. DFT relaxed 6 of the proposed structures. Its metal stayed off the slab. ", "known_errors": ["Against 9 binding energies of H, O and small molecules on Ru, Rh and Ir, derived from measurements, the mean absolute error was 0.33 eV (29% of the mean size) in rev-vdW-DF2, 0.49 (43%) in r²SCAN+rVV10, 0.33 (29%) in optB88-vdW and 0.29 (25%) in RPBE. In rev-vdW-DF2, all of them were too strong. RPBE's error is mostly that of NH₃ and two alkanes, which it binds too weakly or not at all. In rev-vdW-DF2, 7 differences between them of over 0.2 eV (0.61 on average) were 25% off, and 100% had the right sign. So rev-vdW-DF2 missed our pass mark (0.2 eV and 25%, with differences under 50% off and 85% right in sign). Trends between faces are barely tested. No measured case had a halogen, a precursor or a large ligand, or was on Mo or a compound.", "In all 26 whole reactions that were checked against tabulated enthalpies (of metal halides, carbonyls and RuO₄), all four methods put the way from the gaseous precursor to the film too far uphill, by a mean 1.6 to 1.9 eV a molecule (47% to 57% of the mean size). Their spread doesn't show this error, and how it's shared among the steps is unknown.", "A random 75 early fragments were searched again, about three times as hard and from another seed. In rev-vdW-DF2 that found a state over 0.1 eV lower (3% of a mean formation energy) in 6 of them, by at most 0.8 eV. The larger ones among them had had about 50 to 65 starts on PET-MAD, where later ones have 112."], "adsorption_energy_eV": {"reaction": "MoF6(g) → MoF6*", "rev-vdW-DF2": -3.83, "r²SCAN+rVV10": -5.04, "optB88-vdW": -4.06, "RPBE": -2.58, "range": "2.46 eV, 63% of their mean size (1.21 eV without RPBE)", "signs": "agree"}, "formation_energy_eV": {"reaction": "Mo(solid) + 6 HF(g) → MoF6* + 3 H2(g)", "rev-vdW-DF2": -5.27, "r²SCAN+rVV10": -6.58, "optB88-vdW": -5.93, "RPBE": -3.72, "range": "2.86 eV, 53% of their mean size (1.31 eV without RPBE)", "signs": "agree"}, "desorption": {"about": "Whole, by detailed balance with an ideal gas, assuming that every collision sticks with no barrier, on 15 sites a nm². It may react sooner. The adsorbate's atoms vibrate harmonically on a rigid slab, with imaginary modes and those under 50 cm⁻¹ raised to that, which understates the entropy of what is loosely bound.", "°C": [200, 300, 400], "rev-vdW-DF2_zero_point_change_on_adsorbing_eV": -0.01, "free_energy_of_adsorption_at_10_Pa_eV": {"rev-vdW-DF2": [-2.57, -2.31, -2.06], "r²SCAN+rVV10": [-3.77, -3.52, -3.27], "optB88-vdW": [-2.79, -2.53, -2.28], "RPBE": [-1.31, -1.06, -0.8]}, "log10_rate_constant_per_s": {"rev-vdW-DF2": [-23.6, -16.6, -11.8], "r²SCAN+rVV10": [-36.4, -27.2, -20.8], "optB88-vdW": [-26.0, -18.6, -13.4], "RPBE": [-10.2, -5.6, -2.4], "range": [26.2, 21.6, 18.4], "range_without_RPBE": [12.8, 10.6, 9.0]}}, "in_rev-vdW-DF2": {"bonded": "Mo to 4 Mo; F to 1 Mo (×4)", "bonds_to_the_slab_Å": {"Mo1–Mo(s)": [3.3, 3.3, 3.4, 3.4], "F3–Mo(s)": [2.07], "F4–Mo(s)": [2.08], "F5–Mo(s)": [2.08], "F6–Mo(s)": [2.07]}, "own_bonds_Å": {"Mo1–F2": 1.88, "Mo1–F3": 2.08, "Mo1–F4": 2.07, "Mo1–F5": 2.07, "Mo1–F6": 2.08, "Mo1–F7": 1.88}, "bader_charge_e": -1.58, "bader_charges_e": {"Mo1": 2.26, "F2": -0.56, "F3": -0.68, "F4": -0.68, "F5": -0.68, "F6": -0.68, "F7": -0.56}, "work_function_eV": {"clean": 4.15, "with_it": 5.69}, "d_band_centre_of_the_bonded_atoms_when_clean_eV": -0.3, "moment_of_the_cell_μB": 1.61, "largest_move_of_a_slab_atom_Å": 0.1, "wavenumbers_cm-1": "41 70 80 91 130 164 178 202 205 221 294 336 337 356 380 388 402 430 432 588 638", "poses_and_their_eV_above_it_on_the_structures_mesh": [["Mo to 4 Mo; F to 1 Mo (×4)", 0.0], ["Mo to 4 Mo; F to 1 Mo (×4)", 0.02], ["Mo to 4 Mo and 1 N; F to 1 Mo (×4)", 0.06], ["Mo to 4 Mo and 1 N; F to 1 Mo (×5)", 0.13], ["F to 1 Mo (×4)", 0.22]], "structure_Å": "Mo1 0.00 0.00 2.35; F2 1.20 0.18 3.78; F3 -1.37 -1.45 1.74; F4 1.38 -1.48 1.87; F5 -1.38 1.47 1.87; F6 1.36 1.45 1.74; F7 -1.20 -0.18 3.78; Mo(s) -1.49 -1.49 -0.32; Mo(s) 1.48 1.49 -0.32; Mo(s) -1.47 1.48 -0.21; Mo(s) 1.47 -1.47 -0.21"}, "doubts": ["Some of these results are doubtful; see the notes after them."], "notes_on_the_results": {"doubts": ["It has a moment in r²SCAN+rVV10 that differs from rev-vdW-DF2's by over 2 μB, so that energy may include the slab's own magnetism."]}, "run_times": ["a search for a fragment's poses with the learned potential PET-MAD (115 atoms): 1,645 s on 16 vCPUs (Intel Xeon).", "relaxations with a learned potential, and not DFT (115 atoms): 50 s on one shared H100.", "rev-vdW-DF2 relaxation of a slab, 7 runs (108 to 115 atoms): 56 to 1,265 s each on 16 vCPUs (AMD EPYC, Intel Xeon).", "rev-vdW-DF2 single point on a slab, with a search for lower electronic states, 3 runs (108 to 115 atoms): 31 to 1,487 s each on 16 vCPUs (AMD EPYC, Intel Xeon).", "r²SCAN+rVV10 single point on a slab, with a search for lower electronic states (108 atoms): 227 s on 16 vCPUs (AMD EPYC).", "optB88-vdW single point on a slab, with a search for lower electronic states (108 atoms): 95 s on 16 vCPUs (Intel Xeon).", "RPBE single point on a slab, with a search for lower electronic states (108 atoms): 122 s on 16 vCPUs (Intel Xeon).", "rev-vdW-DF2 single point on a slab, with a search for lower electronic states (115 atoms): 676 s on 32 vCPUs (Intel Xeon).", "rev-vdW-DF2 force constants of an adsorbate by finite differences in the DFT code, 2 runs (115 atoms): 1,006 to 1,186 s each on 16 vCPUs (AMD EPYC, Intel Xeon).", "r²SCAN+rVV10 single point on a slab, with a search for lower electronic states (115 atoms): 1,187 s on 32 vCPUs (AMD EPYC).", "optB88-vdW single point on a slab, with a search for lower electronic states (115 atoms): 351 s on 32 vCPUs (Intel Xeon).", "RPBE single point on a slab, with a search for lower electronic states (115 atoms): 262 s on 32 vCPUs (AMD EPYC)."]}